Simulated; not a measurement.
{"formula": "Ag2CdSiSe2S2", "space_group": "C2", "property": "effective masses", "method": {"name": "r²SCAN without spin–orbit coupling or phonons, as the bare bands' conductivity masses, averaged over each edge's carriers at 300 K", "program": "The DFT code and BoltzTraP2 26.3.1", "known_error": "In our tests against HSE06 with spin–orbit coupling, r²SCAN's mean masses were 8% off for the electrons of 12 semiconductors and 13% off for the holes of nine, which were mostly too light."}, "notes": ["A carrier's mass is the harmonic mean over directions.", "The distance to the next band is the least at one k-point, among the states within 0.1 eV of the edge.", "Coordinates of k are in the reciprocal axes of the conventional cell.", "The remaining notes are on the crystal's structure and ground state.", "r²SCAN puts Cu's and Ag's filled d levels too high, so such a compound's gap is typically 0.6 to 1.1 eV too narrow, and can close."], "structure": {"cell": {"a": 13.063, "b": 5.672, "c": 5.688, "beta": 115.07}, "sites": [["Ag", "4c", 0.2498, 0, 0.288], ["Cd", "2a", 0, 0.5174, 0], ["Si", "2b", 0, 0.0245, 0.5], ["Se", "4c", 0.1207, 0.7952, 0.8347], ["S", "4c", 0.1065, 0.2328, 0.382]], "relaxed_in": "r²SCAN", "starting_structure": "a calculated one from the Open Quantum Materials Database"}, "values": {"electron_mass_mₑ": 0.18, "electron_masses_by_direction_mₑ": {"along b": 0.17, "at 10° from c": 0.18, "at 10° from the normal to the bc plane": 0.21}, "electron_density_of_states_mass_mₑ": 0.18, "effective_density_of_conduction_states_at_300_K_per_cm3": 1.9e+18, "conduction_bottom_at": "Γ", "distance_to_the_next_conduction_band_eV": 1.6, "hole_mass_mₑ": 1.1, "hole_masses_by_direction_mₑ": {"along b": 0.71, "along c": 0.75, "normal to the bc plane": 10}, "hole_density_of_states_mass_mₑ": 2.5, "effective_density_of_valence_states_at_300_K_per_cm3": 9.8e+19, "valence_top_at": "near k = (0, 0.44, 0.5)", "distance_to_the_next_valence_band_eV": 0.4}, "ground_state": {"method": "r²SCAN", "program": "dft", "energy_above_hull_meV_per_atom": 33, "magnetic_order": "none"}, "run_times": {"this_property": ["r²SCAN single point with band energies, 2 runs (8 atoms, 48 k-points): 7 s (bands at 1 k-point) and 19 s (bands at 86 k-points) on 4 vCPUs (AMD EPYC).", "r²SCAN single point with band energies, 4 runs (8 atoms, 48 k-points): from 14 s (bands at 320 k-points) to 30 s (bands at 296 k-points) on 16 vCPUs, summing to 77 s.", "BoltzTraP2, band interpolation and Boltzmann transport (8 atoms, 3 bands, 593 irreducible k-points): 5 s on 4 vCPUs (Intel Xeon).", "Together these used 23 vCPU-minutes."]}}